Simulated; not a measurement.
{"formula": "Nd2Co3Ge5", "space_group": "Ibam", "property": "relaxed structure and formation energy", "method": {"name": "r²SCAN", "program": "our DFT code", "known_error": "On magnetic metals in our tests, it missed measured formation enthalpies by 0.08 eV per atom and volumes by 2% on average. Its competing phases and elements may have used any of our builds. Put on one zero, their energies agreed within 0.13 meV per atom in nine of ten, but about one magnetic run in fifty ended in another state."}, "notes": ["The hull is built from a list of measured and predicted phases of these elements, in the same method. Most of those were relaxed by a learned potential and then loosely by DFT, which in a few left the potential's cell as it was.", "The states at the Fermi level are averaged over about 0.1 eV.", "A label such as Co1 counts that element's sites, in the structure's order.", "The formation energy is relative to double hcp Nd, ferromagnetic fcc Co (lower in r²SCAN than its usual form) and diamond Ge.", "The relaxed crystal is itself among the listed phases, one from the Materials Project.", "Nd is calculated as trivalent, with its 4f electrons held in the core, so their moment and levels are left out. Its PAW file is pslibrary's, regenerated with an added f projector that was set by agreement with VASP.", "Holding 4f in the core leaves false steps in formation energy from one lanthanide to the next. The energy above the hull mostly cancels these steps. r²SCAN puts the magnetic metals Cr, Fe and Co too low in energy beside many of their compounds, so one that has been made can seem unstable, most of all where that element is among its competing phases. In our tests, the formation energies of CoSb, Co₂P, Zr₂Co, HfCo₂, FeGe, FeSi and Cr₃Si lay about 0.1 to 0.2 eV per atom above measured ones, but those of Pt's alloys with Cr or Fe (CrPt₃, FePt, FePt₃ and Fe₃Pt) lay about as far below. A frozen 4f shell overstates the lanthanides' contraction.", "r²SCAN can give a metal moments that are too large, or that the real one lacks, and can choose the wrong order."], "caution": "Some of these results are doubtful; see the notes after them.", "structure": {"cell": {"a": 9.72, "b": 11.806, "c": 5.888}, "sites": [["Nd", "8j", 0.2383, 0.367, 0], ["Co", "4a", 0, 0, 0.25], ["Co", "8j", 0.1074, 0.6362, 0], ["Ge", "4b", 0.5, 0, 0.25], ["Ge", "8g", 0, 0.2355, 0.25], ["Ge", "8j", 0.1573, 0.0987, 0]], "relaxed_in": "r²SCAN", "before_relaxation": {"source": "a calculated one from the Materials Project", "space_group": "C2/c", "cell": {"a": 11.301, "b": 11.925, "c": 5.85, "beta": 120.04}, "sites": [["Nd", "8f", 0.2343, 0.1366, 0.234], ["Co", "4e", 0, 0.5034, 0.25], ["Co", "8f", 0.1016, 0.1384, 0.6163], ["Ge", "4e", 0, 0.0061, 0.25], ["Ge", "4e", 0, 0.2695, 0.25], ["Ge", "4e", 0, 0.721, 0.25], ["Ge", "8f", 0.1635, 0.4052, 0.167]]}}, "values": {"formation_energy_eV_per_atom": -0.53, "energy_above_hull_meV_per_atom": 5, "band_gap_eV": 0.0, "states_at_fermi_level_per_eV_per_atom": 0.51, "unenhanced_sommerfeld_coefficient_mJ_per_K2_per_mol_of_atoms": 1.2, "density_g_per_cm3": 8.14, "volume_Å3_per_atom": 16.89, "magnetic_order_without_4f_moments": "ferromagnetic", "kind_of_order_is_decided_in_this_method": false, "net_moment_without_4f_moments_μB_per_formula_unit": 0.91, "dimensions_of_bonding": 3, "is_polar": false, "nearest_neighbours_Å": {"Co–Ge": 2.33, "Nd–Ge": 2.92}, "neighbours": {"Nd": "10 Ge at 2.92 to 3.26 Å and 7 Co at 3.11 to 3.42 Å", "Co1": "6 Ge (4 at 2.42 and 2 at 2.78 Å), 2 Co at 2.94 Å and 4 Nd at 3.33 Å", "Co2": "5 Ge (1 at 2.33, 2 at 2.36 and 2 at 2.42 Å) and 5 Nd at 3.11 to 3.42 Å", "Ge1": "4 Co at 2.42 Å, 4 Ge (2 at 2.94 and 2 at 3.12 Å) and 4 Nd at 3.16 Å", "Ge2": "3 Co (2 at 2.36 and 1 at 2.78 Å, the nearest two 100° apart), 4 Ge (2 at 2.67 and 2 at 2.94 Å) and 4 Nd (2 at 3.15 and 2 at 3.18 Å) [1 more Ge at 3.12 Å]", "Ge3": "3 Co (1 at 2.33 and 2 at 2.42 Å), 2 Ge at 2.67 Å and 4 Nd (1 at 2.92, 2 at 3.14 and 1 at 3.26 Å)"}, "lowest_mixture_of_other_formulas": [{"formula": "NdCoGe3", "space_group": "I4mm", "share_of_atoms": 0.5, "formation_energy_eV_per_atom": -0.524, "structure_is_from": "the Materials Project"}, {"formula": "NdCo2Ge2", "space_group": "I4/mmm", "share_of_atoms": 0.5, "formation_energy_eV_per_atom": -0.546, "structure_is_from": "the Materials Project"}], "energy_above_that_mixture_meV_per_atom": 5}, "notes_on_the_results": {"notes": ["DFT reaches this structure both by itself and after a learned potential has taken the relaxation's first steps. No distortion of lower symmetry was looked for, except any that an order of spins or orbitals brings, so the crystal may be unstable against one.", "The crystal's relaxation began in space group C2/c with 20 atoms in the primitive cell, and ended within 0.03 Å of the higher symmetry of space group Ibam.", "No other structure of this formula was found to lie lower.", "The magnetic order is undecided, since the lowest states are too close to rank with confidence."]}, "run_times": {"relaxation_and_ground_state": ["The learned potential PET-OMat, first guess at the structure, which DFT may not use (20 atoms): 9 s on 4 vCPUs (Intel Xeon).", "Our DFT code, r²SCAN single point, 2 runs (20 atoms, 32 k-points, spin-polarised): 24 to 26 s each on 4 vCPUs.", "Our DFT code, r²SCAN single point (20 atoms, 288 k-points, spin-polarised): 4 s on one H100 GPU.", "Our DFT code, r²SCAN single point (20 atoms, 320 k-points, spin-polarised): 36 s on 16 vCPUs (AMD EPYC).", "Our DFT code, r²SCAN relaxation (20 atoms, 144 k-points, spin-polarised, 9 steps): 8 s on one H100 GPU.", "Our DFT code, r²SCAN relaxation (20 atoms, 45 k-points, spin-polarised, 6 steps): 24 s on 16 vCPUs (AMD EPYC).", "Our DFT code, r²SCAN single point, 10 runs (light settings): from 5 s (20 atoms, 144 k-points) to 2.1 min (80 atoms, 40 k-points, spin-polarised) on 16 vCPUs (AMD EPYC), summing to 7.6 min.", "Our DFT code, r²SCAN relaxation, 5 runs (spin-polarised): from 3.5 min (40 atoms, 80 k-points, 9 steps) to 16 min (80 atoms, 80 k-points, 2 steps) on 16 vCPUs (AMD EPYC), summing to 46 min.", "Our DFT code, r²SCAN single point with band energies (20 atoms, 320 k-points, bands at 139 k-points, spin-polarised): 5 s on one H100 GPU.", "Together these used 15 vCPU-hours and 17 s of an H100."]}}